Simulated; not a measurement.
{"series": "Knocking atoms off bare Cu₂O(111), along the normal", "what_changes": "the kicked atoms", "about": "These values are gathered from the members' own records, and the series may have further members that aren't given here. A pair of members is compared in the methods that have both. The methods disagree on it if two put it in opposite orders, each by more than any stated margin, and it's otherwise too close to tell if one is within that margin. Signs are counted likewise. A percentage is null where the mean size is within the margin. Agreement between methods doesn't show that they're right.", "quantities": [{"quantity": "the least kick that takes it off, in eV", "methods_and_checks": ["Molecular dynamics in r²SCAN in VASP, on few k-points, with each threshold found to within 3%. Where surfaces are compared, each has one site, chosen for its few bonds to the host, and beside a foreign atom if any is. It needn't be the easiest site. A group's atoms all get the same velocity, and the threshold for a recoil of just one of them could be quite different. A sample was searched again in other functionals. Three thresholds in r²SCAN were checked against electron-beam damage. A threshold's largest part is the energy to free an atom, which was checked by 24 elements' cohesive energies, without zero-point or spin–orbit terms. In r²SCAN those are a mean of 0.36 eV (6%) off, and the differences between elements 0.51 eV (25%), of which 94% have the right sign. The three thresholds meet the marks that were set beforehand, and those differences miss theirs, of 20%. Neither check has a surface of this sort, so it's unchecked."], "members": [{"member": "Cu from atom 76, with 1 bond to O", "note": "Its own record lists doubts.", "r²SCAN": 4.35}, {"member": "O from atom 73, with 4 bonds to Cu", "r²SCAN": 7.26}, {"member": "O from atom 92, with 3 bonds to Cu", "r²SCAN": 7.01}]}, {"quantity": "the frozen removal energy, in eV", "methods_and_checks": ["In VASP, on few k-points. The energy to take the kicked atoms far away with every atom frozen, theirs and the slab's, as single points on the r²SCAN structure. The slab and the free atoms are each neutral, and each the lowest that a few starting spins led to. The other methods start from r²SCAN's electronic states, and only rVV10 has long-range dispersion. Nothing relaxes, so it's more than a desorption energy. It can't be measured."], "members": [{"member": "Cu from atom 76, with 1 bond to O", "note": "Its own record lists doubts.", "r²SCAN": 3.72, "r²SCAN+rVV10": 3.97, "PBEsol": 3.8, "RPBE": 2.44, "HSE06": 3.52}, {"member": "O from atom 73, with 4 bonds to Cu", "r²SCAN": 6.71, "r²SCAN+rVV10": 6.83, "PBEsol": 7.13, "RPBE": 5.68, "HSE06": 6.34}, {"member": "O from atom 92, with 3 bonds to Cu", "r²SCAN": 6.65, "r²SCAN+rVV10": 6.74, "PBEsol": 7.13, "RPBE": 5.89, "HSE06": 6.21}], "agreement": {"margin": 0.1, "all methods": {"on_each_member's_sign": {"agree": 3, "disagree": 0}, "on_each_pair's_order": {"agree": 2, "disagree": 1}}, "r²SCAN+rVV10 against r²SCAN": {"on_each_member's_sign": {"agree": 3, "disagree": 0}, "on_each_pair's_order": {"agree": 2, "disagree": 0, "too_close_to_tell": 1}, "mean_difference": 0.153, "mean_absolute_difference_as_percent_of_the_mean_size": 2.7, "mean_absolute_difference_in_changes_between_members_as_percent_of_their_mean_size": 5.4}, "PBEsol against r²SCAN": {"on_each_member's_sign": {"agree": 3, "disagree": 0}, "on_each_pair's_order": {"agree": 2, "disagree": 0, "too_close_to_tell": 1}, "mean_difference": 0.327, "mean_absolute_difference_as_percent_of_the_mean_size": 5.7, "mean_absolute_difference_in_changes_between_members_as_percent_of_their_mean_size": 13.4}, "RPBE against r²SCAN": {"on_each_member's_sign": {"agree": 3, "disagree": 0}, "on_each_pair's_order": {"agree": 2, "disagree": 0, "too_close_to_tell": 1}, "mean_difference": -1.02, "mean_absolute_difference_as_percent_of_the_mean_size": 18.0, "mean_absolute_difference_in_changes_between_members_as_percent_of_their_mean_size": 17.4}, "HSE06 against r²SCAN": {"on_each_member's_sign": {"agree": 3, "disagree": 0}, "on_each_pair's_order": {"agree": 2, "disagree": 0, "too_close_to_tell": 1}, "mean_difference": -0.337, "mean_absolute_difference_as_percent_of_the_mean_size": 5.9, "mean_absolute_difference_in_changes_between_members_as_percent_of_their_mean_size": 8.0}}}]}